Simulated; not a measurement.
{"material": "ZrO2 with Al on 12.5% of the cation sites, Si on 6.25% of the cation sites and compensating vacancies on 3.12% of the O sites, stress-free", "series": ["Fluorite oxides with 4 Al on cation sites, 2 Si on cation sites and 2 anion vacancies, in a cell of 32 formula units, stress-free: the host changes", "ZrO2 with 2n Al on cation sites, n Si on cation sites and n anion vacancies, in a cell of 32 formula units, stress-free: the number n changes", "ZrO2 with 4 X on cation sites, 2 Si on cation sites and 2 anion vacancies, in a cell of 32 formula units, stress-free: the element X changes", "ZrO2 with 4 Al on cation sites, 2 X on cation sites and 2 anion vacancies, in a cell of 32 formula units, stress-free: the element X changes"], "method": "Plane-wave PAW DFT in our DFT code, with static nuclei, in a neutral periodic cell of 32 formula units, Zr26Al4Si2O62. Structures were searched with the learned potential PET-MAD, which also proposed the steps, and relaxed on r²SCAN+rVV10's forces at the k-point (¼, ¼, ¼). Values in r²SCAN, PBEsol and LDA are each relaxed again in that functional, on its own lattice, and HSE06's are single points on the r²SCAN+rVV10 structures. Energies, gaps and charges are taken on four k-points that include Γ, after a search for lower electronic states, which also tries spin in the main method, and in the others if the gap is narrow. A gap is between the last filled and the first empty level there, a defect's included. The smooth cutoff is centred at 570 eV, or 510 eV in HSE06. The cell's edges are free and its angles held. The polar phase's long axis is a, its polar and spacer layers alternate along b, and its polar axis is c. Space groups are those of the pure oxides. The starting state was tested for a plateau by relaxing its atoms further, towards 0.001 eV/Å, and then its cell if they moved, and any fall of over 0.5 meV per formula unit was kept. The reversed states and any minimum on a route weren't tested so. The cations are in one fixed quasi-random arrangement. Coordinations are Hoppe's effective ones, with their weighted bond lengths. The dopants' and vacancies' sites aren't searched again in the reversed state, so it can differ in energy. Uniform reversal is a climbing elastic band on which the rows of anions along c are held in step, as is the ions' net shift along a and b. The atoms are otherwise free. A barrier is its top over the starting state. That top wasn't tested for a second unstable direction, so a lower way may lie beside it. The polarisation is half the charge that a reversal moves along c, by Berry phases. Those phases, and the images' and the reversed state's energies, are at (¼, ¼, ¼). The steepest slope is the field along c at which the band's own path would run downhill throughout. Nothing is relaxed in a field, so it only estimates the intrinsic coercive field. Real films switch by nuclei and moving walls, at lower fields.", "known_errors": ["The checks against measurements give mean differences, for r²SCAN+rVV10 unless another method is named. Our marks were set beforehand. A value's is in brackets, and changes between compositions or stresses have to be within 50% of their size, with 80% going the right way.", "The polarisation by the tetragonal route, against spontaneous ones inferred from Y-doped HfO2 films: 12% off on 3 values (mark 20%). This met our marks.", "That polarisation, against √3 times the remanent one of (111) HfO2 films with Ce, Y or Zr: 2.1 times as large on 5 values (mark 20%); the changes are 46% off; 2 of 2 go the right way. This missed our marks. A remanent value counts only the part of a film that is polar and switches.", "The steepest slope of a uniform reversal's energy against its polarisation, on the route where it's least, against the coercive fields along c of (111) HfO2 films with Ce, Y or Zr: 7.7 times as large on 5 values (mark 50%). This missed our marks. Films switch by nuclei and moving walls.", "Barriers have no measured values. Other dopants weren't checked, nor the effects of vacancies or strain.", "VASP's r²SCAN+rVV10 differs by 4% on 22 barriers (of 74 meV per formula unit on average).", "In undoped crystals, on 24 barriers (of 106 meV per formula unit on average), the differences from the RPA are 5% for r²SCAN+rVV10, 7% for r²SCAN, 5% for PBEsol, 9% for LDA and 12% for HSE06.", "The free path is searched twice, the second time harder, and the lower sound one is kept. ", "Our DFT code warns that the Berry phases' mesh is coarse, but 2×2×4 k-points changed 15 polarisations by 0.3% at most.", "Another quasi-random arrangement of the dopants changed 48 uniform barriers by 11% on average, and 37 meV per formula unit at most."], "doubts": ["Some of these results are doubtful; see the notes after them."], "starting_state": {"r²SCAN+rVV10": {"a_b_c_A": [5.263, 5.004, 5.027], "volume_per_cation_site_A3": 33.1, "by_element": {"Al": {"coordination": 5.2, "bond_A": 1.924, "bader_charge_e": 2.6}, "Zr": {"coordination": 6.1, "bond_A": 2.116, "bader_charge_e": 2.68}, "Si": {"coordination": 4.0, "bond_A": 1.662, "bader_charge_e": 3.3}, "O": {"coordination": 2.8, "bond_A": 2.029, "bader_charge_e": -1.4}}, "mean_anion_shifts_from_fluorite_A": {"tetragonal_along_a": 0.379, "polar_along_c": 0.157, "antipolar_along_c": 0.237}}, "gap_eV": {"r²SCAN+rVV10": 3.87, "HSE06": 4.97}}, "uniform_reversal": {"by the tetragonal structure": {"motion": "The threefold oxygens go back through their fluorite sites, and the same layers end polar.", "no_band_to_a_reversed_state": "In r²SCAN+rVV10 the reversed state relaxed to a structure nearer to the tetragonal phase. It ended 0.38 Å rms from the pure tetragonal phase, with 2 atoms over 0.7 Å from its sites, and 13% of the way to the monoclinic phase.", "HSE06_along_the_band": {"about": "The r²SCAN+rVV10 top is image 2, where the start is 0. HSE06 was run on each inner image whose r²SCAN+rVV10 energy over the start is positive and exceeds 80% of HSE06's at that top, and its highest counts as its top. Its own path wasn't relaxed.", "energy_by_image_meV_per_formula_unit": {"2": 3.1}}, "r²SCAN+rVV10": {"tetragonal_minimum": "a distorted one, in which only 41% of the Hf and Zr that could have eight bonds keep them", "anions'_mean_travel_against_the_cations_A": 0.108, "effective_charge_of_an_anion_over_that_travel_e": -2.07, "images": {"charge_switched_uC_per_cm2": [0.0, 1.8, 5.3, 17.5, 16.2, 19.4, 21.0], "energy_meV_per_formula_unit": [0.0, 1.6, 6.1, -8.1, -39.6, -70.2, -80.7], "largest_force_left_eV_per_A": 0.06}}, "top": {"r²SCAN+rVV10": {"a_b_c_A": [5.276, 5.011, 5.029], "volume_per_cation_site_A3": 33.24, "by_element": {"Al": {"coordination": 4.8, "bond_A": 1.907, "bader_charge_e": 2.59}, "Zr": {"coordination": 6.0, "bond_A": 2.11, "bader_charge_e": 2.68}, "Si": {"coordination": 4.0, "bond_A": 1.663, "bader_charge_e": 3.3}, "O": {"coordination": 2.7, "bond_A": 2.02, "bader_charge_e": -1.4}}, "mean_anion_shifts_from_fluorite_A": {"tetragonal_along_a": 0.383, "polar_along_c": 0.127, "antipolar_along_c": 0.196}}, "gap_eV": {"r²SCAN+rVV10": 3.88, "HSE06": 4.98}}}, "with the layers changing roles": {"motion": "The spacer layers turn polar as the polar ones turn into spacers. Halfway is the Pbcn structure, or the tetragonal one where the antipolar shift vanishes.", "no_band_to_a_reversed_state": "In r²SCAN+rVV10 the reversed state relaxed to a structure nearer to the tetragonal phase. It ended 0.39 Å rms from the pure tetragonal phase, with 5 atoms over 0.7 Å from its sites, and 21% of the way to the Pbcn phase."}, "across the cation planes": {"motion": "The threefold oxygens go on through a plane of cations, by the Pbcm structure. That moves charge the opposite way to the other two routes.", "no_band_to_a_reversed_state": "In r²SCAN+rVV10 the reversed state relaxed to a structure nearer to the tetragonal phase. It ended 0.42 Å rms from the pure tetragonal phase, with 5 atoms over 0.7 Å from its sites, and 19% of the way to the antipolar phase."}}, "notes_on_the_results": {"doubts": ["The cell that is listed as the polar phase is strongly distorted, and lies 33% of the way to the tetragonal phase. The other energies count from it.", "In LDA, the polar phase relaxed to a structure nearer to the tetragonal phase. It ended 0.45 Å rms from the pure tetragonal phase, with 8 atoms over 0.7 Å from its sites, and 22% of the way to the antipolar phase."]}, "run_times": ["tighter r²SCAN+rVV10 relaxations of the phases in our DFT code, 11 runs (94 atoms): 67 to 187 s each on 8 vCPUs (Intel Xeon).", "one route's r²SCAN+rVV10 relaxations and elastic bands in our DFT code, with starts and steps from PET-MAD, 3 runs (94 atoms): 471 to 1,655 s each on 8 vCPUs (Intel Xeon).", "r²SCAN+rVV10 single points in our DFT code, with a search for lower electronic states and Bader charges (94 atoms): 1,340 s on 8 vCPUs (Intel Xeon).", "the phases, bands and saddle relaxed again in r²SCAN, in our DFT code, with steps from PET-MAD (94 atoms): 300 s on 8 vCPUs (Intel Xeon).", "tighter r²SCAN relaxations of the phases in our DFT code (94 atoms): 243 s on 8 vCPUs (Intel Xeon).", "r²SCAN single points in our DFT code, with a search for lower electronic states (94 atoms): 426 s on 8 vCPUs (Intel Xeon).", "the phases, bands and saddle relaxed again in PBEsol, in our DFT code, with steps from PET-MAD (94 atoms): 157 s on 8 vCPUs (AMD EPYC).", "tighter PBEsol relaxations of the phases in our DFT code (94 atoms): 408 s on 8 vCPUs (Intel Xeon).", "PBEsol single points in our DFT code, with a search for lower electronic states (94 atoms): 140 s on 8 vCPUs (Intel Xeon).", "the phases, bands and saddle relaxed again in LDA, in our DFT code, with steps from PET-MAD (94 atoms): 727 s on 8 vCPUs (Intel Xeon).", "tighter LDA relaxations of the phases in our DFT code (94 atoms): 171 s on 8 vCPUs (Intel Xeon).", "LDA single points in our DFT code, with a search for lower electronic states (94 atoms): 64 s on 8 vCPUs (Intel Xeon).", "HSE06 single points in our DFT code, with a search for lower electronic states (94 atoms): 1,705 s on 16 vCPUs (Intel Xeon).", "r²SCAN+rVV10 single points in our DFT code, with a search for lower electronic states and Berry phases (94 atoms): 836 s on 8 vCPUs (Intel Xeon).", "r²SCAN+rVV10 single points in our DFT code, with a search for lower electronic states (94 atoms): 411 s on 8 vCPUs (Intel Xeon).", "HSE06 single points in our DFT code, with a search for lower electronic states (94 atoms): 13 s on one H100."]}